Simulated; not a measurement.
{"film": "amorphous In–Ga–Zn oxide (In:Ga:Zn = 2:1:3)", "defect": "an oxygen vacancy", "method": "Plane-wave PAW DFT in VASP 6.6.1, with the potentials In_d, Ga_d_GW, Zn, O and H, at 450 eV, in a periodic amorphous cell of about 72 metal atoms, made self-consistent at the one k-point (¼, ¼, ¼). Each run begins with a rough one in PBEsol, which in a charged cell gives a BRMIX warning, as it starts from neutral atoms. Every run is a single point at a structure that r²SCAN relaxed in our DFT code, in a cell that a learned potential had quenched. A defect's structure is a minimum from a search about one site. It needn't be the lowest there, nor its charge the stable one. The cell has one defect for about 100 O, and a uniform background cancels any charge. Its O are matched to the perfect film's by the least movement, which also names any vacant site, and a distance from the defect is from the nearest of that site and its H. r²SCAN and LAK are meta-GGAs, and HSE06 is a screened hybrid. A quadrupole coupling, as NMR sees it, is C_Q = eQV_zz/h, where V_zz is the largest principal value in size of the electric field gradient at the nucleus, with the atoms at rest and no spin. η is that tensor's asymmetry, from 0 to 1, and near 1 the sign of C_Q means little. Q is 2.85783 for ²H, −25.58 for ¹⁷O, 772 for ¹¹⁵In, 107 for ⁷¹Ga and 122 for ⁶⁷Zn, in mb (Pyykkö, Mol. Phys. 116, 1328, 2018), the last good to 8%. The cores are frozen, so their polarisation is left out. The atoms described are any H, any hydroxyl's O, the nearest metal to any H on metal and, where electrons are trapped, the nearby metal or pair of metals whose spheres gain most s electrons in r²SCAN. Beside an H, those must also match the metals that hold the electrons in our DFT code. If that leaves no O or no metal, the most changed one is added, which is that within 4 Å whose 1s level the defect moves most, up or down. In, Ga and Zn count as bonded to O within 2.65, 2.35 and 2.5 Å, and to H within 2.45, 2.2 and 2.25, and H to O within 1.3.", "film's_making": "The film is modelled by 7 cubic, periodic and stoichiometric cells of 162 atoms, with no surface and no hydrogen of their own. A learned potential cooled each from a melt, at 10 K/ps from 1,900 to 700 K, at no pressure. 3 more of this film's cells were dropped for beginning to crystallise. r²SCAN relaxed the cells to zero pressure, though a cube keeps a shear stress of about 1 GPa, and aged them: it put a vacancy (neutral, and +2) or a proton at each O, or a hydride beside each metal atom, relaxed, undid that and relaxed again, and kept any form that was over 0.04 eV lower with no O–O or metal–metal bond. A wider search can still find lower ones. A sputtered or ALD film isn't made so, and its structure may differ.", "known_errors": "Against PySCF's r²SCAN with all electrons in 11 small molecules, the gradients at In, Ga and Zn were on average 10 to 12% too small with the usual potentials, and 2 to 4% with semicore ones, which free the next s and p shells. With either they were about 4% too small at O, and 3% too large at H. In four cells of amorphous InGaZnO₄, semicore potentials raised In's by 10%, Ga's by 9% and Zn's by 4%. No value here is corrected for that. In five defects' cells with the usual potentials, a cutoff of 600 eV or four k-points moved an element's in r²SCAN by under 1% on average. No larger cell was tried, and no second code has repeated a film.", "lab_check": "Against seven measured couplings of Zn, Ga and O in crystalline oxides and hydroxides, r²SCAN's median miss was 20%, which misses our bar of 15%, LAK's 20% and HSE06's 18%. r²SCAN's were 20 to 26% too small at three Ga, 43% at the one Zn, and up to 17% too large at three O. With semicore potentials, which we tried afterwards, its median miss was 18%. We found none at In or H, or in a film.", "series": "Quadrupole couplings: oxygen vacancies in amorphous In–Ga–Zn oxide (In:Ga:Zn = 2:1:3)", "cell": {"name": "cell 7, site 161", "atoms_with_no_defect": "In24 Ga12 Zn36 O90", "side_Å": 12.76, "film's_density_g/cm³": 6.06}, "charge": "0", "metals_about_the_vacant_site_in_the_perfect_film": "In2Zn2", "atoms_within_4_Å_of_the_defect_or_described_below,_by_their_numbers_in_this_cell,_xyz_in_Å": "the vacant site: 0.00 0.00 0.00; In 9: -0.19 1.25 0.34; Zn 56: 0.62 -1.33 1.51; In 11: 0.72 0.32 -2.23; O 150: -2.18 1.65 -0.51; O 93: -0.68 1.75 2.26; O 96: 0.27 2.39 -1.71; O 121: 1.46 -1.61 -2.09; Zn 63: -3.05 -0.20 -0.19; O 94: -1.22 -0.40 -2.80; O 120: -2.53 -0.44 1.72; Zn 61: 2.70 1.22 0.92; O 117: 2.49 -0.56 1.85; O 138: 2.67 1.27 -1.10; O 100: 0.79 -3.08 0.61; O 133: 1.52 2.85 0.91; O 75: -2.59 -2.16 -0.55; Zn 60: -1.14 -3.45 0.22; Zn 44: -1.79 -2.20 -2.37; Zn 57: 2.23 -2.90 -0.85; Ga 24: -2.32 1.14 2.74; O 140: 0.23 -1.73 3.44", "nuclei": [{"nucleus": "¹⁷O of atom 100", "is": "the most changed O within 4 Å", "neighbours_(and_how_many_O_each_metal_has)": "Zn at 1.94 Å (3 O), Zn at 1.97 Å (3 O), Zn at 2.01 Å (4 O), Zn at 2.06 Å (4 O)", "from_the_defect_Å": 3.24, "in_the_perfect_film": "Zn at 1.93 Å (3 O), Zn at 1.99 Å (4 O), Zn at 2.03 Å (4 O), Zn at 2.04 Å (4 O)", "moved_from_there_Å": 0.03, "in_the_perfect_film_in_r²SCAN": {"C_Q_MHz": -2.52, "η": 0.41}, "C_Q_MHz": {"r²SCAN": -3.02, "LAK": -2.9, "HSE06": -3.07}, "η": {"r²SCAN": 0.31, "LAK": 0.28, "HSE06": 0.34}}, {"nucleus": "¹¹⁵In of atom 9", "is": "a metal with a share of the trapped electrons", "neighbours": "O at 2.05, 2.20, 2.39 and 2.41 Å; nearest metal In at 2.88 Å", "from_the_defect_Å": 1.31, "in_the_perfect_film": "O at 2.05, 2.14, 2.21, 2.21, 2.22 and 2.22 Å; nearest metal In at 2.93 Å", "moved_from_there_Å": 0.92, "s_electrons_gained_in_r²SCAN": 0.17, "in_the_perfect_film_in_r²SCAN": {"C_Q_MHz": -158, "η": 0.56}, "C_Q_MHz": {"r²SCAN": -287, "LAK": -295, "HSE06": -304}, "η": {"r²SCAN": 0.97, "LAK": 0.94, "HSE06": 0.93}}], "other_atoms_within_4_Å": {"columns": "the atom (and its neighbours), its distance from the defect in Å, C_Q in MHz in the perfect film in r²SCAN, the same here in r²SCAN, LAK and HSE06, and η here in r²SCAN", "rows": ["Zn 56 (3 O, was 4 O) 2.11 -17.6 14.2 14.2 14.7 0.58", "In 11 (5 O, was 6 O) 2.36 170 149 147 153 0.64", "O 150 (In3Zn) 2.78 -1.86 2.64 2.35 2.83 0.87", "O 93 (In2Ga) 2.94 3.95 4.60 4.24 4.86 0.37", "O 96 (In4) 2.95 2.01 3.14 2.87 3.35 0.76", "O 121 (InGaZn) 3.02 4.83 5.08 4.71 5.31 0.40", "Zn 63 (4 O, was 5 O) 3.06 -16.1 -15.5 -15.8 -16.1 0.52", "O 94 (InZn2, was InZn3) 3.08 3.74 4.79 4.48 4.98 0.54", "O 120 (Ga2Zn) 3.09 5.49 4.95 4.60 5.15 0.75", "Zn 61 (4 O) 3.10 18.8 15.5 15.9 15.7 0.32", "O 117 (InGaZn2) 3.15 2.72 2.51 2.40 2.61 0.55", "O 138 (In2GaZn) 3.15 -2.85 -2.59 -2.45 -2.67 0.63", "O 133 (In3Zn) 3.36 2.13 2.33 2.18 2.45 0.82", "O 75 (Zn4) 3.42 2.05 2.43 2.45 2.43 0.49", "Zn 60 (4 O) 3.64 13.7 -15.0 -15.1 -15.2 0.96", "Zn 44 (4 O) 3.70 24.2 29.9 30.4 30.2 0.12", "Zn 57 (4 O) 3.75 -25.5 -25.4 -25.7 -26.5 0.34", "Ga 24 (4 O) 3.76 -6.4 -10.6 -10.5 -10.9 0.99", "O 140 (In3Zn) 3.86 3.63 3.49 3.27 3.69 0.69"]}, "run_times": ["r²SCAN ground state, with core levels and field gradients, in VASP, 2 runs (161 to 162 atoms): 465 to 673 s each on 16 vCPUs (AMD EPYC, Intel Xeon).", "LAK ground state, with core levels and field gradients, in VASP (161 atoms): 558 s on 16 vCPUs (Intel Xeon).", "HSE06 ground state, with core levels and field gradients, in VASP (161 atoms): 2,509 s on 16 vCPUs (Intel Xeon)."]}